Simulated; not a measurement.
{"formula": "TlAgUTe3", "space_group": "Cmcm", "property": "band gap", "method": {"name": "HSE06, without phonons or spin–orbit coupling", "program": "dft", "known_error": "We have no test on such magnets, and in our tests on four magnetic dioxides of actinides HSE06 missed the measured gap by 0.3 eV on average."}, "notes": ["Spin–orbit coupling, which is left out, may narrow this gap.", "In our tests on 202 insulators with thallium, it took 0.15 eV off the gap in the median, and up to 1.0.", "HSE06 with spin–orbit coupling isn't set up here for magnets.", "Coordinates of k are in the reciprocal axes of the conventional cell.", "The remaining notes are on the crystal's structure and ground state.", "A partly filled 5f shell has several states in r²SCAN, and a calculation can end in one that is up to 0.1 eV per atom above the lowest, with another gap and another ranking of the magnetic orders. In our tests, r²SCAN's volumes for metals with moments on uranium ran from 4% too small to 7% too large.", "DFT can miss strong correlation in the 5f bands of uranium, so the real states at the Fermi level may be quite different.", "r²SCAN+rVV10 can give a metal moments that are too large, or that the real one lacks, and can choose the wrong order."], "caution": "The crystal's structure or ground state is in some doubt; see the notes after the results.", "structure": {"cell": {"a": 4.404, "b": 15.089, "c": 11.399}, "sites": [["Tl", "4c", 0, 0.2413, 0.25], ["Ag", "4c", 0, 0.5362, 0.25], ["U", "4a", 0, 0, 0], ["Te", "4c", 0, 0.9208, 0.25], ["Te", "8f", 0, 0.362, 0.5482]], "relaxed_in": "r²SCAN+rVV10", "starting_structure": "a calculated one from the Open Quantum Materials Database"}, "values": {"band_gap_eV": 1.38, "gap_type": "indirect", "valence_top_at": "zone-boundary point k = (0, 1, 0)", "conduction_bottom_at": "zone-boundary point k = (0.5, 0.5, 0.5)", "least_direct_gap_eV": 1.64, "least_direct_gap_at": "zone-boundary point k = (0, 0, 0.5)", "band_gap_with_spin_orbit_eV": null}, "ground_state": {"method": "r²SCAN+rVV10", "program": "dft", "energy_above_hull_meV_per_atom": 0, "band_gap_eV": 0.0, "band_gap_with_spin_orbit_eV": 0.0, "magnetic_order": "antiferromagnetic"}, "notes_on_the_results": {"notes": ["The structure was relaxed as a metal's, since r²SCAN+rVV10 leaves it no gap.", "The remaining notes are on the crystal's structure and ground state.", "The ground state's moments on uranium are the spins alone, without the orbital moments that spin–orbit coupling brings. The real moments on uranium, and their order, may be quite different, and in many such metals they vanish."]}, "run_times": {"this_property": ["HSE06 single point with band energies (12 atoms, 48 k-points, bands at 3 k-points, spin-polarised): 36 min on 16 vCPUs (Intel Xeon).", "PBEsol+U single point, 2 runs (12 atoms, 10 k-points, spin-polarised): 27 s to 5.8 min each on 4 vCPUs (Intel Xeon).", "PBEsol+U search for the lowest filling of the orbitals (12 atoms, 10 k-points, spin-polarised, light settings): 4.0 min on 4 vCPUs (Intel Xeon).", "HSE06 single point with band energies, with its SCF unconverged, 2 runs (12 atoms, 48 k-points, bands at 3 k-points, spin-polarised): 3.9 to 5.9 min each on 32 vCPUs (Intel Xeon).", "Together these used 15 vCPU-hours."]}}